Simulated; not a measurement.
{"formula": "ScZr2", "space_group": "Cmcm", "property": "surface energy and work function", "of": {"face": "(1 0 0)", "terminations": ["Sc, with Zr at 1.66 Å beneath it as cut", "Zr, with Zr at 1.61 Å beneath it as cut"]}, "method": {"name": "r²SCAN on a slab", "program": "dft", "known_error": "In our r²SCAN tests, work functions were 0.2 eV too low on average and up to 0.7 (37 faces of 16 crystals), and five elements' mean surface energies within 21% of measurement; compounds' are untested."}, "notes": ["The surface stress is rough: in our test on one face of a metal, it went from 0.8 to 1.9 N/m with the mesh and the thickness.", "The cut breaks 34.6 Sc–Zr (3.19 to 3.29 Å) and 6.9 Zr–Zr (3.32 Å) bonds per nm², for the two new faces together.", "The slab's two sides differ, so its energy and stress are their means, and any pair of numbers is in the order of the terminations.", "The slab is bare and stoichiometric. A learned potential (PET-OMat) chose its cut and starting positions, from which r²SCAN relaxed it, with its middle held. A reconstruction may have been missed, and no other thickness was tried."], "structure": {"cell": {"a": 9.845, "b": 5.637, "c": 5.123}, "sites": [["Sc", "4c", 0, 0.1702, 0.25], ["Zr", "8g", 0.1685, 0.6657, 0.25]], "relaxed_in": "r²SCAN", "starting_structure": "a calculated one from the Open Quantum Materials Database", "slab": {"atoms": 18, "thickness_A": 14.8, "surface_cell": {"a": 5.12, "b": 5.64, "gamma": 90.0}}}, "values": {"mean_surface_energy_J_per_m2": 1.51, "work_function_eV": [3.09, 3.16], "mean_tensile_surface_stress_averaged_over_directions_N_per_m": 2.3, "outer_atoms_move_out_from_slab_middle_A": [{"Sc": -0.04}, {"Zr": -0.1}]}, "ground_state": {"method": "r²SCAN", "program": "dft", "energy_above_hull_meV_per_atom": 8, "magnetic_order": "none"}, "run_times": {"this_property": ["The learned potential PET-OMat, first guess at the structure, which DFT may not use (6 atoms): 9 s on 4 vCPUs (Intel Xeon).", "The learned potential PET-OMat, screening and relaxations of candidate slabs, 3 runs (at most 112 atoms): from 21 s (1 face) to 1.7 min (12 faces) on 16 vCPUs, summing to 2.4 min.", "r²SCAN relaxation in a fixed cell, 3 runs (18 atoms, cell with vacuum): from 31 s (49 k-points, 6 steps) to 59 s (56 k-points, 5 steps) on 16 vCPUs (Intel Xeon), summing to 2.0 min.", "r²SCAN single point, 5 runs: from 21 s (18 atoms, 100 k-points, cell with vacuum) to 67 s (18 atoms, 110 k-points, cell with vacuum) on 16 vCPUs (Intel Xeon), summing to 3.1 min.", "r²SCAN single point (6 atoms, 1,300 k-points): 20 s on 4 vCPUs (AMD EPYC).", "Together these used 2.0 vCPU-hours.", "These runs were for 3 cuts of its faces together."]}}